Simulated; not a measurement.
{"material": "amorphous SiO₂/largely crystalline HfO₂ with an oxide layer of 75% Nd and 25% Mo", "family": "dipole layers between amorphous silica and largely crystalline hafnia", "design": {"dopant": "Nd", "codopant": "Mo", "share": 25}, "added_cations_1e14_per_cm2": {"Mo": 1.81, "Nd": 5.44}, "method": "Learned potentials made this structure. NEP89 quenched the two films, and PET-MAD relaxed them, and then, with every mass set to 25 u, melted the middle of the stack at 5000 K, held it at 3200 K for 4.5 ps, cooled it to 1400 K in 9 ps and then to 100 K, and relaxed it. r²SCAN in our DFT code at 500 eV (PAW, Γ point, dipole correction) then relaxed it for up to 12 steps, towards 0.12 eV/Å. Atoms tagged 0 stayed where the potentials put them, and those tagged 2 moved as one body. The undoped stacks' and crystalline oxides' values were calculated beforehand in our DFT code, with the same PAW files. A threshold shift is the vacuum step of a blank, which is the same stack with a layer of HfO₂, less this stack's. The learned potential is poor for open 4f shells, so it melted La in place of Nd, and only the DFT relaxation tells the two apart. There Nd is trivalent, with its 4f electrons held in the core, so their levels are left out of the gap.", "check_against_measurements": "This method missed its check: for six elements, differences between mean shifts were 0.32 V off, where 0.25 was allowed and predicting no change gives 0.44. That supports a large change's direction, and not its size. The other quantities are unchecked. No measured shift was compared for Mo. No measured shift was compared for Nd.", "limits": "There is no silicon channel, gate metal or fixed charge, and the layer was put at the interface by hand. The potentials have no explicit long-range electrostatics. PET-MAD's energies favour large dipoles more than r²SCAN's do, so it probably exaggerates differences between layers. The slab's free faces can set its gap. The melt's height is fixed by an assumed volume for each oxide, which the added thickness mostly repeats.", "note": "This is one small glass. Its step scatters from glass to glass by 0.6 to 1.2 V, depending on the layer, so only the mean of many is a prediction. A state's shares are as our DFT code divides it among the atoms, and another division would give other shares.", "caution": "Some of these results are doubtful; see the notes after them.", "zero_of_the_shifts": "The blank only adds HfO₂ to HfO₂, which should shift nothing, yet its vacuum step lies 0.26 ± 0.05 V from that of the stack with no layer, for an unknown cause. So the zero of these shifts is unsure by about that much, and those from the blank were mostly more negative than the measured ones.", "threshold_shift_of_all_cells_V": {"mean": -0.444, "standard_error": 0.076, "cells": 126, "mean_from_the_stack_with_no_layer": -0.181}, "r2SCAN": {"vacuum_step_hafnia_less_silica_eV": 0.025, "slab_gap_eV": 3.264, "highest_filled_state_shares": {"O": 0.95, "Si": 0.0, "Hf": 0.05, "Nd": 0.0, "Mo": 0.0}, "lowest_empty_state_shares": {"O": 0.39, "Si": 0.01, "Hf": 0.04, "Nd": 0.02, "Mo": 0.54}, "threshold_shift_V": -0.479, "largest_force_left_eV_per_angstrom": 0.325, "dopants": {"Mo": {"effective_coordination_number": 4.04, "oxygen_bond_angstrom": 1.795, "share_of_its_oxygens_on_Si": 0.22, "share_of_its_oxygens_on_Hf": 0.33}, "Nd": {"effective_coordination_number": 4.9, "oxygen_bond_angstrom": 2.352, "share_of_its_oxygens_on_Si": 0.54, "share_of_its_oxygens_on_Hf": 0.38}}, "Si_O_Si_bridges": 43, "oxygens_on_one_Si": 11, "O_O_bonds": 0}, "structure_from_the_learned_potentials": {"cell_angstrom": [10.5, 10.5, 30.0], "elements": "O O Si Si Si O O O Si O O Si O O Si O Si O Si Si O O O O O Si O Si O O O O Si O Si Si O O Si O O O O Si O O O O O O Si O O Si O O O O O O Si O Si O Si Si O O O Si Si O O O O O O O Hf O O Hf O Hf O Hf Hf O Hf O Hf Hf O O Hf O O O Hf O O O O O O Hf O O Hf O O Hf O O Hf O Hf O Hf O Hf Hf Hf O Hf O Hf O O O Hf O O O O O O O O O Hf O O Hf O Nd O O O Nd Mo O O O O O Nd O O Nd Nd O Mo Nd O O O", "tags": "11100011100110011011101000011110000000100010011110101111001111101011100022111121112122111221121122212221122111211111211112212211121212112211111211111111111111111111111", "positions_angstrom": [[6.205, 9.603, 10.695], [7.413, 9.577, 13.199], [0.302, 5.252, 10.716], [5.177, 0.056, 6.887], [10.236, 8.836, 7.272], [8.065, 0.122, 8.586], [4.014, 2.603, 15.195], [2.38, 9.482, 9.663], [5.032, 3.622, 12.169], [1.141, 4.42, 7.666], [4.697, 5.555, 5.706], [2.62, 5.098, 12.875], [0.571, 1.774, 15.899], [2.021, 5.082, 5.301], [1.091, 3.98, 6.1], [9.765, 6.951, 15.936], [6.939, 8.674, 11.905], [6.965, 6.523, 6.849], [0.78, 9.367, 10.041], [4.794, 4.799, 9.544], [0.995, 6.126, 9.487], [5.476, 10.496, 8.45], [8.031, 6.81, 9.22], [4.266, 1.364, 6.488], [8.49, 2.088, 6.857], [3.159, 6.142, 5.832], [2.283, 10.496, 5.516], [6.678, 0.211, 9.536], [10.244, 3.786, 10.399], [0.717, 0.549, 10.308], [5.75, 5.006, 12.678], [9.384, 10.019, 6.477], [2.674, 8.983, 6.03], [4.204, 9.258, 6.607], [2.622, 1.268, 6.5], [8.585, 3.684, 6.513], [8.774, 4.814, 7.694], [2.877, 6.382, 7.419], [2.292, 0.657, 9.614], [6.706, 0.15, 6.28], [2.934, 7.616, 5.148], [1.292, 8.655, 6.861], [0.648, 8.385, 11.274], [8.154, 0.487, 7.008], [1.854, 2.555, 5.921], [8.469, 8.676, 11.081], [3.2, 4.629, 9.281], [5.35, 8.117, 12.497], [5.283, 3.615, 10.547], [9.471, 7.399, 7.08], [5.138, 1.686, 14.533], [7.084, 4.106, 5.922], [7.077, 6.936, 11.703], [8.772, 10.357, 13.718], [7.002, 1.523, 10.368], [4.95, 6.188, 10.423], [10.009, 3.853, 5.667], [5.543, 4.683, 8.07], [2.279, 9.326, 13.123], [9.569, 6.148, 11.252], [8.415, 7.092, 10.742], [3.646, 6.382, 12.812], [0.838, 8.621, 12.885], [2.164, 1.002, 8.06], [5.205, 6.464, 12.053], [2.068, 5.464, 8.482], [10.12, 9.602, 13.264], [3.331, 1.337, 10.556], [5.451, 2.233, 12.934], [8.352, 6.4, 7.712], [6.032, 5.204, 6.596], [10.206, 9.215, 8.853], [9.367, 3.332, 23.208], [1.862, 10.192, 22.589], [2.088, 1.735, 20.991], [5.19, 1.504, 18.094], [0.232, 0.65, 18.878], [1.926, 4.852, 14.321], [3.304, 8.592, 23.037], [9.863, 1.905, 21.177], [7.66, 4.529, 21.109], [10.342, 0.138, 16.722], [9.946, 8.676, 24.852], [5.878, 3.693, 21.889], [1.892, 1.597, 24.514], [3.073, 1.556, 22.851], [8.795, 8.732, 19.652], [5.01, 5.738, 21.936], [3.676, 5.127, 19.277], [4.121, 3.374, 23.003], [8.679, 1.413, 23.003], [1.394, 10.215, 20.441], [9.923, 3.592, 19.155], [6.803, 4.748, 23.748], [5.95, 10.399, 21.907], [9.488, 4.972, 13.897], [9.758, 7.026, 22.966], [7.205, 7.739, 24.779], [5.929, 6.612, 23.827], [4.697, 1.43, 21.273], [9.872, 10.167, 22.712], [1.497, 3.548, 22.714], [1.973, 8.644, 24.667], [7.867, 0.081, 19.373], [4.437, 4.725, 17.349], [0.619, 6.918, 24.427], [1.716, 6.808, 22.728], [2.251, 6.54, 18.862], [6.092, 7.403, 20.838], [2.395, 5.071, 20.949], [1.885, 5.023, 24.737], [3.925, 1.896, 19.494], [4.837, 6.781, 19.335], [6.73, 4.319, 15.426], [9.088, 1.653, 19.28], [5.3, 9.211, 20.16], [8.712, 5.236, 22.968], [4.301, 8.952, 17.165], [0.894, 3.425, 20.68], [8.637, 1.626, 17.314], [1.127, 6.915, 20.605], [3.016, 5.169, 23.028], [0.504, 3.38, 24.408], [10.14, 6.708, 19.055], [8.375, 8.535, 23.374], [9.888, 1.415, 24.695], [3.676, 8.564, 18.973], [10.253, 5.22, 21.166], [7.573, 8.998, 21.326], [7.372, 10.329, 23.371], [0.665, 7.634, 17.438], [9.908, 5.206, 24.748], [1.195, 9.277, 16.204], [5.389, 8.384, 22.59], [7.413, 6.813, 22.392], [10.47, 8.673, 20.754], [3.934, 6.759, 24.089], [4.3, 0.016, 23.275], [6.546, 1.588, 15.328], [8.821, 10.453, 15.332], [8.769, 5.243, 19.571], [6.966, 1.959, 22.063], [4.945, 3.733, 20.086], [0.68, 10.265, 24.301], [8.849, 1.389, 13.135], [6.508, 0.07, 17.141], [7.443, 4.762, 18.052], [1.423, 5.229, 11.838], [2.458, 3.35, 18.919], [4.159, 10.352, 12.103], [0.14, 5.78, 14.923], [0.809, 7.238, 13.7], [7.65, 7.061, 19.564], [9.434, 8.996, 17.749], [3.12, 0.049, 19.408], [0.093, 4.46, 16.174], [9.169, 1.921, 10.852], [1.565, 8.81, 18.856], [1.88, 6.676, 16.183], [3.176, 8.339, 15.19], [2.254, 3.382, 16.271], [6.148, 6.821, 16.389], [6.164, 5.172, 16.82], [8.746, 2.774, 15.265], [2.739, 8.344, 21.048], [3.446, 3.771, 12.466], [4.58, 0.153, 14.329]]}, "structure_after_r2SCAN": {"cell_angstrom": [10.5, 10.5, 30.0], "elements": "O O Si Si Si O O O Si O O Si O O Si O Si O Si Si O O O O O Si O Si O O O O Si O Si Si O O Si O O O O Si O O O O O O Si O O Si O O O O O O Si O Si O Si Si O O O Si Si O O O O O O O Hf O O Hf O Hf O Hf Hf O Hf O Hf Hf O O Hf O O O Hf O O O O O O Hf O O Hf O O Hf O O Hf O Hf O Hf O Hf Hf Hf O Hf O Hf O O O Hf O O O O O O O O O Hf O O Hf O Nd O O O Nd Mo O O O O O Nd O O Nd Nd O Mo Nd O O O", "tags": "11100011100110011011101000011110000000100010011110101111001111101011100022111121112122111221121122212221122111211111211112212211121212112211111211111111111111111111111", "positions_angstrom": [[6.266, 9.862, 10.764], [7.52, 9.694, 13.219], [0.302, 5.327, 10.77], [5.177, 0.056, 6.887], [10.236, 8.836, 7.272], [8.065, 0.122, 8.586], [4.072, 2.743, 15.202], [2.386, 9.537, 9.684], [5.028, 3.811, 12.184], [1.141, 4.42, 7.666], [4.697, 5.555, 5.706], [2.646, 5.31, 12.902], [0.516, 2.376, 15.814], [2.021, 5.082, 5.301], [1.091, 3.98, 6.1], [9.909, 7.453, 16.02], [7.0, 8.833, 11.908], [6.965, 6.523, 6.849], [0.779, 9.409, 10.035], [4.808, 4.889, 9.536], [1.013, 6.141, 9.503], [5.476, 10.496, 8.45], [8.046, 6.843, 9.215], [4.266, 1.364, 6.488], [8.49, 2.088, 6.857], [3.159, 6.142, 5.832], [2.283, 10.496, 5.516], [6.685, 0.36, 9.503], [10.24, 3.866, 10.437], [0.692, 0.602, 10.261], [5.757, 5.199, 12.656], [9.384, 10.019, 6.477], [2.674, 8.983, 6.03], [4.204, 9.258, 6.607], [2.622, 1.268, 6.5], [8.585, 3.684, 6.513], [8.774, 4.814, 7.694], [2.877, 6.382, 7.419], [2.287, 0.707, 9.62], [6.706, 0.15, 6.28], [2.934, 7.616, 5.148], [1.292, 8.655, 6.861], [0.661, 8.485, 11.306], [8.154, 0.487, 7.008], [1.854, 2.555, 5.921], [8.488, 8.791, 11.028], [3.213, 4.679, 9.298], [5.38, 8.302, 12.424], [5.269, 3.735, 10.572], [9.471, 7.399, 7.08], [5.182, 1.88, 14.47], [7.084, 4.106, 5.922], [7.087, 7.085, 11.7], [8.84, 10.572, 13.684], [7.05, 1.759, 10.152], [5.029, 6.316, 10.325], [10.009, 3.853, 5.667], [5.543, 4.683, 8.07], [2.338, 9.496, 13.102], [9.562, 6.244, 11.268], [8.421, 7.193, 10.733], [3.642, 6.571, 12.594], [0.888, 8.795, 12.9], [2.164, 1.002, 8.06], [5.225, 6.636, 11.969], [2.068, 5.464, 8.482], [10.206, 9.844, 13.239], [3.322, 1.404, 10.548], [5.529, 2.446, 12.917], [8.352, 6.4, 7.712], [6.032, 5.204, 6.596], [10.206, 9.215, 8.853], [9.464, 3.974, 23.179], [1.958, 10.835, 22.56], [2.186, 2.396, 20.967], [5.347, 2.208, 18.15], [0.326, 1.31, 18.824], [2.114, 5.21, 14.44], [3.401, 9.235, 23.009], [9.963, 2.516, 21.123], [7.737, 5.184, 21.07], [10.387, 0.708, 16.7], [10.043, 9.318, 24.824], [5.963, 4.337, 21.863], [1.989, 2.24, 24.485], [3.17, 2.198, 22.822], [8.917, 9.333, 19.654], [5.116, 6.388, 21.941], [3.707, 5.746, 19.155], [4.218, 4.017, 22.975], [8.775, 2.055, 22.974], [1.488, 10.878, 20.395], [9.983, 4.22, 19.137], [6.899, 5.391, 23.72], [6.056, 11.039, 21.891], [9.682, 5.104, 14.405], [9.855, 7.668, 22.938], [7.301, 8.381, 24.75], [6.026, 7.255, 23.798], [4.811, 2.095, 21.274], [9.969, 10.81, 22.684], [1.594, 4.19, 22.686], [2.07, 9.286, 24.639], [7.972, 0.693, 19.357], [4.507, 5.232, 17.277], [0.715, 7.561, 24.399], [1.812, 7.45, 22.7], [2.303, 7.19, 18.839], [6.178, 8.017, 20.816], [2.483, 5.7, 20.89], [1.981, 5.665, 24.708], [4.038, 2.561, 19.5], [4.888, 7.396, 19.332], [6.82, 4.528, 15.486], [9.168, 2.294, 19.219], [5.434, 9.85, 20.122], [8.808, 5.878, 22.94], [4.556, 9.685, 17.219], [0.971, 4.058, 20.647], [8.679, 2.149, 17.25], [1.221, 7.538, 20.612], [3.112, 5.811, 23.0], [0.601, 4.023, 24.38], [10.226, 7.368, 19.079], [8.471, 9.178, 23.345], [9.985, 2.058, 24.667], [3.798, 9.22, 18.99], [10.33, 5.847, 21.155], [7.681, 9.629, 21.302], [7.468, 10.971, 23.343], [0.815, 8.234, 17.437], [10.005, 5.849, 24.72], [1.333, 9.95, 16.217], [5.485, 9.026, 22.562], [7.511, 7.461, 22.365], [10.603, 9.328, 20.731], [4.031, 7.401, 24.06], [4.396, 0.659, 23.247], [6.578, 1.747, 15.273], [8.925, 10.866, 15.274], [8.848, 5.88, 19.54], [7.076, 2.609, 22.021], [4.971, 4.424, 20.088], [0.777, 10.908, 24.273], [8.832, 1.571, 13.0], [6.587, 0.624, 17.33], [7.471, 5.334, 18.089], [1.363, 5.302, 11.949], [2.543, 3.94, 18.829], [4.172, 10.408, 12.02], [0.345, 6.194, 15.168], [0.766, 7.424, 13.7], [7.734, 7.693, 19.539], [9.543, 9.603, 17.753], [3.251, 0.7, 19.429], [0.691, 5.256, 16.642], [9.21, 1.97, 10.778], [1.704, 9.495, 18.803], [2.094, 7.429, 16.151], [3.307, 9.122, 15.324], [2.377, 3.683, 16.267], [6.285, 7.173, 16.154], [6.259, 5.578, 16.761], [8.654, 2.974, 15.068], [2.856, 8.965, 21.018], [3.456, 3.948, 12.534], [4.603, 0.371, 14.175]]}, "notes_on_the_results": {"known_limit": "Where our DFT code holds a lanthanide's 4f shell in the core, it uses pslibrary's PAW files with an added f projector. That projector was set by agreement with VASP, so a repeat in VASP isn't wholly independent. "}, "run_times": ["melt and quench of 2 cells with the learned potential PET-MAD, 64 runs (167 atoms): 3,159 to 6,174 s each on 4 vCPUs (AMD EPYC).", "r²SCAN relaxation in our DFT code, 128 runs (167 atoms): 173 to 892 s each on 16 vCPUs (AMD EPYC, Intel Xeon).", "HSE06 single point in our DFT code, 4 runs (167 atoms): 528 to 905 s each on 16 vCPUs (AMD EPYC)."]}